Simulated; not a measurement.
{"formula": "KNdS2", "space_group": "R-3m", "property": "lattice thermal conductivity", "of": {"temperature_K": 600}, "method": {"name": "the phonons' Boltzmann equation with three-phonon, four-phonon and isotope scattering, and wave-like tunnelling between branches, on forces from r²SCAN+rVV10", "program": "Our DFT code, phono3py 4.13 and FourPhonon 1.3, with our own scripts for the force constants", "known_error": "In our test of r²SCAN near 300 K on 44 crystals that are bonded in three dimensions, it lay typically 13% above single crystals' measured values and 50% above polycrystals', and one in ten was off by a factor of 2."}, "notes": ["The conductivity is a mean over directions, for the perfect lattice as it is at 0 K, whether or not that survives to this temperature.", "The force constants were fitted to the forces in 108 randomly displaced supercells, with Born charges found by perturbation theory in our DFT code with r²SCAN.", "The strongest bonds set the cubic forces' share, which says little of a loosely held atom.", "The carriers' medians are weighted by the heat that each mode carries, and that of the free path needn't be the product of the other two. These medians follow whichever modes still carry the heat, so more scattering can raise them.", "The carriers' speed along a direction is only its part that way, and the figures that name no direction are of the mean.", "Branches are counted from the lowest at each wavevector.", "The phonons' mesh has 3,969 wavevectors, and a listed mode's share of the heat is that of all its equivalent wavevectors together. The modes nearest Γ also stand for the longer waves that the mesh misses, so their shares, and those of the lowest frequencies, depend on the mesh.", "Tunnelling between branches is in the conductivity, and is left out of the shares of the heat and of the medians.", "The grains' walls are taken to scatter every phonon. The values by axis within one grain have the bulk crystal's tunnelling.", "The 4f levels of Nd, which scatter phonons and hold heat in a real crystal, are left out.", "Wavevectors q are in the reciprocal axes of the conventional cell.", "Our tests of these vibrations against measurement had no crystal with a partly filled 4f shell in the core.", "The remaining notes are on the crystal's structure and ground state.", "Nd is calculated as trivalent, with its 4f electrons held in the core, so their moment and levels are left out. Its PAW file is pslibrary's, regenerated with an added f projector that was set by agreement with VASP.", "The gap in r²SCAN+rVV10 is usually too narrow, but the 4f levels that are left out, above all Pr's and Tb's, can really lie inside a wide gap, and make the real one narrower still."], "caution": "The crystal's structure or ground state is in some doubt; see the notes after the results.", "structure": {"cell": {"a": 4.17, "c": 21.857}, "sites": [["K", "3a", 0, 0, 0], ["Nd", "3b", 0, 0, 0.5], ["S", "6c", 0, 0, 0.237]], "relaxed_in": "r²SCAN+rVV10", "starting_structure": "a measured one from the Crystallography Open Database"}, "values": {"conductivity_W_per_m_K": 2.1, "conductivity_by_axis_W_per_m_K": {"a": 2.5, "b": 2.5, "c": 1.2}, "isotopically_pure_conductivity_W_per_m_K": 2.1, "conductivity_in_100_nm_grains_W_per_m_K": 1.7, "conductivity_by_axis_within_one_100_nm_grain_W_per_m_K": {"a": 2.1, "b": 2.1, "c": 0.87}, "frequency_below_which_heat_is_carried_in_100_nm_grains_cm-1": {"50%": 73, "90%": 130}, "percent_of_heat_by_the_lowest_three_branches_in_100_nm_grains": 81, "lattice_thermal_diffusivity_mm2_per_s": 1.4, "isochoric_heat_capacity_MJ_per_m3_K": 1.49, "heat_carriers": {"median_free_path_nm": 10, "median_speed_km_per_s": 2.3, "median_lifetime_ps": 4.5, "percent_of_heat_capacity_that_carries_half_the_heat": 2.9}, "heat_carriers_along_the_best_direction": {"median_speed_km_per_s": 1.8, "median_lifetime_ps": 4.2, "percent_of_heat_capacity_that_carries_half_the_heat": 2.2}, "heat_carriers_along_the_worst_direction": {"median_speed_km_per_s": 1.6, "median_lifetime_ps": 11, "percent_of_heat_capacity_that_carries_half_the_heat": 0.31}, "frequency_below_which_heat_is_carried_cm-1": {"50%": 65, "90%": 124}, "percent_of_heat_by_frequency_cm-1": {"0 to 20": 9, "20 to 40": 20, "40 to 60": 16, "60 to 80": 19, "80 to 100": 16, "100 to 120": 8, "120 to 140": 4, "140 to 160": 2, "over 160": 5}, "percent_of_heat_by_branch": {"1": 24, "2": 31, "3": 29, "4": 6, "5": 3, "6": 2, "7 to 12": 5}, "modes_that_carry_the_most_heat": [{"branch": 3, "at": "q = (1/21, 0, 0)", "equivalent_wavevectors": 6, "frequency_cm-1": 22, "speed_km_per_s": 5.1, "lifetime_ps": 21, "percent_of_heat": 2.6}, {"branch": 2, "at": "q = (1/21, 0, 1/3)", "equivalent_wavevectors": 6, "frequency_cm-1": 18, "speed_km_per_s": 2.8, "lifetime_ps": 65, "percent_of_heat": 2.3}, {"branch": 1, "at": "q = (0, 1/21, 1/3)", "equivalent_wavevectors": 6, "frequency_cm-1": 18, "speed_km_per_s": 2.7, "lifetime_ps": 60, "percent_of_heat": 2.1}, {"branch": 3, "at": "q = (0, 0, 1/3)", "equivalent_wavevectors": 2, "frequency_cm-1": 22, "speed_km_per_s": 4.2, "lifetime_ps": 52, "percent_of_heat": 1.9}, {"branch": 1, "at": "q = (1/21, 0, 1/3)", "equivalent_wavevectors": 6, "frequency_cm-1": 17, "speed_km_per_s": 2.4, "lifetime_ps": 58, "percent_of_heat": 1.6}, {"branch": 2, "at": "q = (1/21, 0, 0)", "equivalent_wavevectors": 6, "frequency_cm-1": 13, "speed_km_per_s": 3.1, "lifetime_ps": 31, "percent_of_heat": 1.4}, {"branch": 3, "at": "q = (0, 1/21, 1/3)", "equivalent_wavevectors": 6, "frequency_cm-1": 29, "speed_km_per_s": 4.2, "lifetime_ps": 16, "percent_of_heat": 1.3}, {"branch": 3, "at": "q = (1/21, 1/21, 0)", "equivalent_wavevectors": 6, "frequency_cm-1": 38, "speed_km_per_s": 4.9, "lifetime_ps": 14, "percent_of_heat": 1.3}], "heat_capacity_weighted_anharmonic_linewidth_percent_of_frequency": 3.6, "cubic_forces_at_classical_thermal_displacements_percent_of_harmonic": 29, "four_phonon_percent_of_heat_carrying_phonons_scattering": 14, "tunnelling_percent_of_conductivity": 5}, "ground_state": {"method": "r²SCAN+rVV10", "program": "our DFT code", "energy_above_hull_meV_per_atom": 0, "magnetic_order_without_4f_moments": "none"}, "notes_on_the_results": {"notes": ["The conductivity would be 18% higher without four-phonon scattering, and 1% lower in the relaxation-time approximation.", "Our own correction for the longest sound waves, which phono3py's mesh samples poorly, gives 6% of the conductivity.", "Tunnelling isn't calculated again for the mean values without four-phonon scattering, with one isotope of each element and in grains, but is held at 0.10 W/(m K).", "By the fitted force constants, the lowest optical mode at Γ is 103 cm⁻¹, moving the atoms mostly perpendicular to c, with 75% of its kinetic energy on K and 25% on Nd; and the lowest mode of the waves that double the cell, at q = (0, 0, 3/2), is 43 cm⁻¹, moving the atoms mostly perpendicular to c, with 79% of its kinetic energy on Nd and 21% on S.", "A separate calculation of its harmonic spectrum, by frozen waves, found no imaginary mode at its own wavevectors.", "The remaining notes are on the crystal's structure and ground state.", "Learned potentials relaxed some other structures of this formula and put them higher, and DFT didn't calculate them, so one may still be lower."]}, "run_times": {"this_property": ["Drawing of randomly displaced supercells: 1 s on 4 vCPUs (AMD EPYC).", "Our DFT code, r²SCAN+rVV10 single point, 68 runs: from 7 s (24 atoms, 12 k-points) to 20 s (32 atoms, 24 k-points) on 16 vCPUs (AMD EPYC), summing to 12 min.", "Our DFT code, r²SCAN+rVV10 single point, 44 runs: from 9 s (16 atoms, 2×2×2 k-mesh) to 23 s (28 atoms, 8 k-points) on 4 vCPUs (AMD EPYC), summing to 12 min.", "Our DFT code, r²SCAN DFPT permittivity and Born charges with their ground state (4 atoms, 108 k-points, 144-point k-mesh for the field's response in a reduced basis, 400-point k-mesh for the sum of the electric susceptibility): 47 s on 4 vCPUs (AMD EPYC).", "phono3py and FourPhonon, phonon Boltzmann transport with three-phonon scattering and randomly sampled four-phonon processes, after a fit of force constants to given forces (4 atoms, 3,969 three-phonon q-points): 2.9 min on 16 vCPUs (Intel Xeon).", "Together these used 4.8 vCPU-hours."]}}